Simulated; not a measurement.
{"material": "P-3m1 ZrS₂(0001) on Pnma GeSe(100)", "family": "junctions of semiconductors and insulators", "design": {"substrate": "GeSe", "film": "ZrS2", "fit": 1}, "method": "One abrupt interface between two stoichiometric slabs in vacuum, at 0 K, with the film strained to the substrate. Indices are on the axes of each space group's standard setting. Each crystal was relaxed beforehand in r²SCAN+rVV10 in VASP. The learned potential PET-MAD ranked its faces and endings, and with D3 chose the arrangement, and but for magnetic metals and some other magnets set the film's thinning and inner displacements and each slab's far face, which DFT holds as they are. r²SCAN+rVV10 in our DFT code (PAW, 480 eV, dipole correction) relaxed up to 6 Å on each side of the interface, and the same atoms of each slab alone, for up to three pairs of endings. The values are those of the pair with the highest work of separation less the cost of its two cuts, which is the potential's less what the bare slabs gain in DFT. Band edges are those of the unstrained bulk crystals in HSE06, plus any spin–orbit shift from r²SCAN in VASP, lined up by the atoms' potentials in each slab's middle, and followed to the interface along any field there.", "check_against_measurements": {"summary": "The valence offsets were compared with published measurements on 103 pairs, whatever face was measured, and the conduction offsets on 40, many of them derived from measured gaps. They were 0.91 and 0.93 eV off (root mean square). Half of the valence offsets were within 0.38 eV, but 19 missed by over 1 eV, and the worst by 3.9 eV. Sorted afterwards, those with a face that is said to be made neutral by a partly filled plane, or with a warning of a field, did no better than predicting no change, and those with a gap of over 6 eV were about 1.2 eV off. The work and the dipole are unchecked. About a fifth of the library was added after this comparison: most of its magnets, ordered alloys and semimetals, every crystal of over 24 atoms, and those with Pr, Nd or a noble gas.", "properties": {"valence offset": {"bar": "missed, with a mean error in a change of 0.92 eV, against a bar of 0.35 and 1.76 for predicting no change", "least_change_taken_as_resolved": "0.95 eV"}, "conduction offset": {"bar": "missed, with a mean error in a change of 0.70 eV, against a bar of 0.35 and 1.42 for predicting no change", "least_change_taken_as_resolved": "0.95 eV"}}}, "warnings": ["Nothing tests how far the two crystals would react in time, or whether this interface could be grown. Other faces, endings or oxygen contents can give very different values."], "caution": "Some of these results are doubtful; see the notes after them.", "substrate": {"formula": "GeSe", "space_group": "Pnma", "lattice_lengths_A": [10.904, 3.785, 4.571], "face": "(100)", "cells_in_the_ending": 1, "outer_planes_before_relaxing": "GeSe, GeSe at 2.6 Å", "on_the_relaxed_bare_face": "each element's outermost atom lies at a depth of 0.0 Å for Ge and 0.2 Å for Se", "hse06_gap_eV": 1.33, "r2scan_rvv10_gap_without_spin_orbit_coupling_eV": 1.04, "spin_orbit_coupling_included": true, "bare_ionisation_energy_eV": 4.97, "bare_electron_affinity_eV": 3.63}, "film": {"formula": "ZrS2", "space_group": "P-3m1", "lattice_lengths_A": [3.678, 3.678, 5.856], "face": "(0001)", "cells_in_the_ending": 1, "outer_planes_before_relaxing": "S, Zr at 1.4 Å, S at 2.9 Å", "on_the_relaxed_bare_face": "each element's outermost atom lies at a depth of 0.0 Å for S and 1.5 Å for Zr", "note": "The lattice lengths are the unstrained crystal's, and the bare levels the strained film's.", "hse06_gap_eV": 1.67, "r2scan_rvv10_gap_without_spin_orbit_coupling_eV": 1.17, "spin_orbit_coupling_included": true, "bare_ionisation_energy_eV": 6.84, "bare_electron_affinity_eV": 5.16}, "fit": "6 cells of ZrS₂(0001) on 4 of GeSe(100), with [11-20] along [010], in 69.2 Å² and 152 atoms; the film is strained by +2.9% and −4.3% in the plane and +0.9% along its normal", "values": {"valence_offset_eV": -1.14, "conduction_offset_eV": -0.8, "work_of_separation_J_per_m2": 0.33, "shortest_distance_across_A": 3.23, "interface_dipole_eV": 0.73, "alignment": "staggered (type II), with the lower conduction edge in ZrS₂ and the higher valence edge in GeSe"}, "standard_errors": {}, "definitions": {"valence_offset_eV": "The film's valence edge less the substrate's.", "conduction_offset_eV": "The film's conduction edge less the substrate's.", "work_of_separation_J_per_m2": "The energy to part the interface into two relaxed slabs, with the film still strained.", "shortest_distance_across_A": "The shortest distance between an atom of the substrate and one of the film.", "interface_dipole_eV": "How far joining raises the film's levels against the substrate's, from where a common vacuum level puts them."}, "search": ["the learned potential PET-MAD, with D3's dispersion, relaxed 32 placings, and has a work of separation of 0.40 J/m² for this one", "GeSe ends, before relaxing and in one cell of its face, in GeSe, GeSe at 2.6 Å", "ZrS₂ ends, before relaxing and in one cell of its face, in S, Zr at 1.4 Å, S at 2.9 Å"], "other_endings": [], "bonding": "shortest distance across 3.23 Å (S–Ge, the film's atom first); contacts within 1.17 times their covalent radii and 0.7 Å of both atoms' shortest: none", "structure": {"cell_A": [[3.785, 0.0, 0.0], [0.0, 18.284, 0.0], [0.0, 0.0, 61.44]], "symbols": "Ge Se Se Ge Ge Se Se Ge Ge Se Se Ge Ge Se Se Ge Ge Se Se Ge Ge Se Se Ge Ge Se Se Ge Ge Se Se Ge Ge Se Se Ge Ge Se Se Ge Ge Se Se Ge Ge Se Se Ge Ge Se Se Ge Ge Se Se Ge Ge Se Se Ge Ge Se Se Ge Ge Se Se Ge Ge Se Se Ge Ge Se Se Ge Ge Se Se Ge S Zr S S Zr S S Zr S S Zr S S Zr S S Zr S S Zr S S Zr S S Zr S S Zr S S Zr S S Zr S S Zr S S Zr S S Zr S S Zr S S Zr S S Zr S S Zr S S Zr S S Zr S S Zr S S Zr S S Zr S", "substrate_atoms": 80, "positions_from_the_learned_potential_A": [[2.83, 2.82, 6.58], [0.94, 4.54, 6.79], [2.84, 2.26, 9.05], [0.94, 0.55, 9.27], [2.84, 4.04, 12.09], [0.95, 2.34, 12.36], [2.84, 0.05, 14.59], [0.95, 1.75, 14.86], [2.84, 2.82, 17.55], [0.95, 4.52, 17.81], [2.84, 2.23, 20.04], [0.95, 0.53, 20.31], [2.84, 4.04, 23.0], [0.95, 2.34, 23.27], [2.84, 0.05, 25.49], [0.95, 1.75, 25.76], [2.97, 2.84, 28.7], [1.07, 4.56, 28.88], [2.97, 2.27, 31.18], [1.08, 0.54, 31.38], [2.83, 7.39, 6.58], [0.94, 9.11, 6.79], [2.84, 6.83, 9.05], [0.94, 5.12, 9.27], [2.84, 8.61, 12.09], [0.95, 6.91, 12.36], [2.84, 4.62, 14.59], [0.95, 6.33, 14.86], [2.84, 7.39, 17.55], [0.95, 9.09, 17.81], [2.84, 6.81, 20.04], [0.95, 5.1, 20.31], [2.84, 8.61, 23.0], [0.95, 6.91, 23.27], [2.84, 4.62, 25.49], [0.95, 6.33, 25.76], [2.97, 7.42, 28.65], [1.07, 9.14, 28.81], [2.96, 6.9, 31.13], [1.07, 5.18, 31.37], [2.83, 11.96, 6.58], [0.94, 13.68, 6.79], [2.84, 11.4, 9.05], [0.94, 9.69, 9.27], [2.84, 13.18, 12.09], [0.95, 11.48, 12.36], [2.84, 9.19, 14.59], [0.95, 10.9, 14.86], [2.84, 11.96, 17.55], [0.95, 13.66, 17.81], [2.84, 11.38, 20.04], [0.95, 9.67, 20.31], [2.84, 13.18, 23.0], [0.95, 11.48, 23.27], [2.84, 9.19, 25.49], [0.95, 10.9, 25.76], [2.96, 12.0, 28.5], [1.06, 13.71, 28.67], [2.96, 11.51, 30.99], [1.06, 9.78, 31.28], [2.83, 16.53, 6.58], [0.94, 18.25, 6.79], [2.84, 15.98, 9.05], [0.94, 14.27, 9.27], [2.84, 17.75, 12.09], [0.95, 16.05, 12.36], [2.84, 13.76, 14.59], [0.95, 15.47, 14.86], [2.84, 16.53, 17.55], [0.95, 18.23, 17.81], [2.84, 15.95, 20.04], [0.95, 14.24, 20.31], [2.84, 17.75, 23.0], [0.95, 16.05, 23.27], [2.84, 13.76, 25.49], [0.95, 15.47, 25.76], [2.96, 16.58, 28.6], [1.06, 18.28, 28.84], [2.96, 15.95, 31.06], [1.07, 14.21, 31.19], [3.04, 15.23, 54.86], [1.15, 16.21, 53.41], [1.15, 14.14, 51.96], [3.05, 15.09, 49.03], [1.16, 16.07, 47.58], [1.16, 14.0, 46.12], [3.05, 15.09, 43.12], [1.16, 16.07, 41.67], [1.16, 14.0, 40.22], [3.03, 14.96, 37.27], [1.14, 15.95, 35.85], [1.14, 13.89, 34.37], [1.15, 12.18, 54.86], [3.04, 13.16, 53.41], [3.04, 11.1, 51.96], [1.15, 12.04, 49.03], [3.05, 13.02, 47.58], [3.05, 10.95, 46.12], [1.15, 12.04, 43.12], [3.05, 13.02, 41.67], [3.05, 10.95, 40.22], [1.14, 11.93, 37.27], [3.03, 12.89, 35.83], [3.04, 10.81, 34.38], [3.04, 9.14, 54.86], [1.15, 10.11, 53.41], [1.15, 8.05, 51.96], [3.05, 8.99, 49.03], [1.16, 9.98, 47.58], [1.16, 7.91, 46.12], [3.05, 8.99, 43.12], [1.16, 9.98, 41.67], [1.16, 7.91, 40.22], [3.03, 8.87, 37.29], [1.14, 9.84, 35.86], [1.14, 7.78, 34.38], [1.15, 6.09, 54.86], [3.04, 7.06, 53.41], [3.04, 5.0, 51.96], [1.15, 5.95, 49.03], [3.05, 6.93, 47.58], [3.05, 4.86, 46.12], [1.15, 5.95, 43.12], [3.05, 6.93, 41.67], [3.05, 4.86, 40.22], [1.14, 5.83, 37.28], [3.03, 6.8, 35.85], [3.03, 4.74, 34.37], [3.04, 3.04, 54.86], [1.15, 4.02, 53.41], [1.15, 1.95, 51.96], [3.05, 2.9, 49.03], [1.16, 3.88, 47.58], [1.16, 1.81, 46.12], [3.05, 2.9, 43.12], [1.16, 3.88, 41.67], [1.16, 1.81, 40.22], [3.03, 2.79, 37.28], [1.14, 3.76, 35.85], [1.14, 1.69, 34.38], [1.15, 18.28, 54.86], [3.04, 0.97, 53.41], [3.04, 17.19, 51.96], [1.15, 18.14, 49.03], [3.05, 0.83, 47.58], [3.05, 17.05, 46.12], [1.15, 18.14, 43.12], [3.05, 0.83, 41.67], [3.05, 17.05, 40.22], [1.14, 18.02, 37.3], [3.03, 0.7, 35.86], [3.03, 16.94, 34.39]], "relaxed_positions_A": [[2.83, 2.82, 6.58], [0.94, 4.54, 6.79], [2.84, 2.26, 9.05], [0.94, 0.55, 9.27], [2.84, 4.04, 12.09], [0.95, 2.34, 12.36], [2.84, 0.05, 14.59], [0.95, 1.75, 14.86], [2.84, 2.82, 17.55], [0.95, 4.52, 17.81], [2.84, 2.23, 20.04], [0.95, 0.53, 20.31], [2.84, 4.04, 23.0], [0.95, 2.34, 23.27], [2.84, 0.05, 25.49], [0.95, 1.75, 25.76], [2.95, 2.83, 28.67], [1.05, 4.55, 28.86], [2.95, 2.26, 31.15], [1.06, 0.53, 31.33], [2.83, 7.39, 6.58], [0.94, 9.11, 6.79], [2.84, 6.83, 9.05], [0.94, 5.12, 9.27], [2.84, 8.61, 12.09], [0.95, 6.91, 12.36], [2.84, 4.62, 14.59], [0.95, 6.33, 14.86], [2.84, 7.39, 17.55], [0.95, 9.09, 17.81], [2.84, 6.81, 20.04], [0.95, 5.1, 20.31], [2.84, 8.61, 23.0], [0.95, 6.91, 23.27], [2.84, 4.62, 25.49], [0.95, 6.33, 25.76], [2.94, 7.4, 28.61], [1.05, 9.12, 28.79], [2.95, 6.89, 31.1], [1.06, 5.17, 31.33], [2.83, 11.96, 6.58], [0.94, 13.68, 6.79], [2.84, 11.4, 9.05], [0.94, 9.69, 9.27], [2.84, 13.18, 12.09], [0.95, 11.48, 12.36], [2.84, 9.19, 14.59], [0.95, 10.9, 14.86], [2.84, 11.96, 17.55], [0.95, 13.66, 17.81], [2.84, 11.38, 20.04], [0.95, 9.67, 20.31], [2.84, 13.18, 23.0], [0.95, 11.48, 23.27], [2.84, 9.19, 25.49], [0.95, 10.9, 25.76], [2.93, 11.98, 28.47], [1.04, 13.7, 28.66], [2.94, 11.48, 30.97], [1.04, 9.76, 31.24], [2.83, 16.53, 6.58], [0.94, 18.25, 6.79], [2.84, 15.98, 9.05], [0.94, 14.27, 9.27], [2.84, 17.75, 12.09], [0.95, 16.05, 12.36], [2.84, 13.76, 14.59], [0.95, 15.47, 14.86], [2.84, 16.53, 17.55], [0.95, 18.23, 17.81], [2.84, 15.95, 20.04], [0.95, 14.24, 20.31], [2.84, 17.75, 23.0], [0.95, 16.05, 23.27], [2.84, 13.76, 25.49], [0.95, 15.47, 25.76], [2.94, 16.57, 28.56], [1.04, 18.28, 28.82], [2.94, 15.93, 31.02], [1.04, 14.21, 31.15], [3.03, 15.25, 54.9], [1.14, 16.22, 53.44], [1.14, 14.16, 51.99], [3.03, 15.1, 49.06], [1.14, 16.09, 47.61], [1.14, 14.02, 46.16], [3.03, 15.1, 43.16], [1.14, 16.09, 41.7], [1.14, 14.02, 40.25], [3.03, 14.97, 37.28], [1.14, 15.96, 35.83], [1.14, 13.88, 34.37], [1.14, 12.2, 54.9], [3.03, 13.17, 53.44], [3.03, 11.11, 51.99], [1.14, 12.06, 49.06], [3.04, 13.04, 47.61], [3.03, 10.97, 46.16], [1.14, 12.06, 43.16], [3.04, 13.04, 41.7], [3.03, 10.97, 40.25], [1.14, 11.92, 37.28], [3.03, 12.91, 35.83], [3.03, 10.82, 34.39], [3.03, 9.15, 54.9], [1.14, 10.13, 53.44], [1.14, 8.06, 51.99], [3.03, 9.01, 49.06], [1.14, 9.99, 47.61], [1.14, 7.92, 46.16], [3.03, 9.01, 43.16], [1.14, 9.99, 41.7], [1.14, 7.92, 40.25], [3.03, 8.86, 37.3], [1.14, 9.85, 35.85], [1.14, 7.78, 34.38], [1.14, 6.1, 54.9], [3.03, 7.08, 53.44], [3.03, 5.02, 51.99], [1.14, 5.96, 49.06], [3.04, 6.94, 47.61], [3.03, 4.87, 46.16], [1.14, 5.96, 43.16], [3.04, 6.94, 41.7], [3.03, 4.87, 40.25], [1.14, 5.83, 37.29], [3.03, 6.8, 35.83], [3.03, 4.73, 34.37], [3.03, 3.06, 54.9], [1.14, 4.03, 53.44], [1.14, 1.97, 51.99], [3.03, 2.92, 49.06], [1.14, 3.9, 47.61], [1.14, 1.83, 46.16], [3.03, 2.92, 43.16], [1.14, 3.9, 41.7], [1.14, 1.83, 40.25], [3.03, 2.79, 37.3], [1.14, 3.76, 35.84], [1.14, 1.68, 34.4], [1.14, 18.29, 54.9], [3.03, 0.98, 53.44], [3.03, 17.21, 51.99], [1.14, 18.15, 49.06], [3.04, 0.85, 47.61], [3.03, 17.06, 46.16], [1.14, 18.15, 43.16], [3.04, 0.85, 41.7], [3.03, 17.06, 40.25], [1.14, 18.01, 37.31], [3.03, 0.71, 35.87], [3.03, 16.95, 34.38]], "largest_force_eV_per_A": 0.019}, "notes_on_the_results": {"warnings": ["The calculated cell of GeSe differs in shape from its measured one by over 5%, so the fit and the strains may not be the real crystal's."]}, "run_times": ["structure search with the learned potential PET-MAD and D3 (152 atoms): 186 s on 16 vCPUs (AMD EPYC).", "r²SCAN+rVV10 potentials and edges of a bulk crystal in our DFT code, 2 runs (3 to 8 atoms): 7 to 11 s each on 16 vCPUs (AMD EPYC, Intel Xeon).", "HSE06 band edges of a bulk crystal in our DFT code, 2 runs (3 to 8 atoms): 8 to 10 s each on 16 vCPUs (AMD EPYC).", "r²SCAN+rVV10 relaxation of a slab in our DFT code, 3 runs (72 to 152 atoms): 27 to 648 s each on 16 vCPUs (AMD EPYC, Intel Xeon).", "r²SCAN+rVV10 single point of a slab in our DFT code, 3 runs (72 to 152 atoms): 33 to 293 s each on 16 vCPUs (AMD EPYC)."]}